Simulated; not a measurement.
{"formula": "RbK2GdV2O8", "space_group": "P-3m1", "property": "magnetocrystalline anisotropy and orbital moments", "method": {"name": "r²SCAN with spin–orbit coupling, in the projected form, by second variation, and then self-consistently", "program": "dft", "known_error": "On insulators of Gd and Eu in our tests, the results that passed our checks missed the measured anisotropy by up to 0.4 meV for each such atom. r²SCAN has no unique form for spins that can tilt. On 60 random magnets with small cells, in the DFT code but with older PAW data and coarser k-meshes, the spin–orbit part in its multicollinear form, which we trust less, differed from the projected form's by a median of 21%, and had the other sign for 6."}, "notes": ["These values belong to the calculated collinear order, which may well not be the real one, and another order would have others.", "A half-filled f shell has next to no orbital moment, so its own anisotropy is small. In our tests on gadolinium and on compounds of it and of europium, the results that passed our checks missed the measured anisotropy by up to 0.4 meV for each such atom in insulators, in r²SCAN, and by up to 1.8 in metals, in PBEsol.", "The anisotropy is for 0 K, and includes the dipolar energy. We haven't tested the orbital moments against measurements.", "The remaining notes are on the crystal's structure and ground state.", "In a wide-gap oxide of Ti, V, Nb, Ta, Mo or W, the gap in r²SCAN is typically 0 to 15% below the measured edge of absorption, by our tests.", "r²SCAN can choose the wrong magnetic order, or give one to a crystal that really has none."], "caution": "Some of these results are doubtful; see the notes after them.", "values": {"anisotropy_constant_MJ_per_m3": -0.022, "anisotropy_energy_meV_per_magnetic_atom": -0.033, "easy_plane_at_right_angles_to": "c", "direction_is_clear_of_the_known_error": false, "spin_magnetisation_T": 0.34, "orbital_moments_μB": {"spins along c": {"Gd": 0.016}, "spins along a": {"Gd": 0.016}}}, "structure": {"cell": {"a": 5.979, "c": 7.655}, "sites": [["Rb", "1a", 0, 0, 0], ["K", "2d", "1/3", "2/3", 0.3111], ["Gd", "1b", 0, 0, 0.5], ["V", "2d", "1/3", "2/3", 0.7579], ["O", "2d", "1/3", "2/3", 0.9732], ["O", "6i", 0.1767, 0.8233, 0.6778]], "relaxed_in": "r²SCAN", "starting_structure": "a measured one from the Crystallography Open Database"}, "ground_state": {"method": "r²SCAN", "program": "dft", "energy_above_hull_meV_per_atom": 2, "magnetic_order": "ferromagnetic", "kind_of_order_is_decided_in_this_method": false}, "notes_on_the_results": {"notes": ["Spin–orbit coupling is added to the collinear state by second variation, and then self-consistently. In r²SCAN the spin moments within atomic spheres are Gd 6.84 μB. Without spin–orbit coupling, and on a rough k-mesh, the gap is about 3.8 eV. With the coupling, the narrowest in the self-consistent runs is 3.75 eV.", "The spins come out lying in the plane at right angles to c. Along c they cost 0.0332 meV per magnetic atom more, so K = −0.0225 MJ/m³. K is less than semilocal functionals can miss by for half-filled f shells, so which direction is easier isn't settled.", "In meV per magnetic atom, the energy along a less that along c is made of −0.0044 from spin–orbit coupling in second variation, +0.0022 from making it self-consistent and −0.0311 from the dipolar fields between the atoms (without a sample's shape). Half the change in each element's spin–orbit energy is Rb +0.0010, K +0.0002, Gd +0.0145, V −0.0112, O −0.0022. That splits what two elements cause together equally between them, and would add up to the first part if second order were exact. Here the shares add up to +0.0023, which is far from it, so they are at best a rough guide to which element causes the anisotropy.", "Orbital moments are means over a site's atoms, projected on orthogonalised (Löwdin) atomic orbitals, in second variation, and positive where parallel to the atom's spin.", "The anisotropy field 2|K|/M would be 0.164 T, but no field, magnetic hardness or energy product is given as a value, since K's sign isn't settled.", "The dipolar part is summed over the spin density of the run without spin–orbit coupling. It leaves out each atom's field on itself, taking an atom to be all the points that lie nearest to it. With touching spheres as the atoms, it would be −0.0319 meV per magnetic atom, in place of −0.0311.", "In its projected form, r²SCAN sees the spin density only along the direction that is being tested, so a tilt of the spins away from that direction has no exchange field.", "The finest k-mesh has 288 points, with a smearing of 0.05 eV. The directions are compared by their free energies at that smearing. The PAW data and the cutoff, of 594 eV, are the defaults of the DFT code.", "The remaining notes are on the crystal's structure and ground state.", "The magnetic order is undecided, since the lowest states are too close to rank with confidence.", "The gap depends on the order: in r²SCAN and on the same k-points, another state, with opposed spins and no net moment, has a gap that is 0.05 eV wider."]}, "run_times": {"this_property": ["r²SCAN single point (14 atoms, 36 k-points, spin-polarised): 22 s on 8 vCPUs (Intel Xeon).", "NumPy and SciPy, dipolar sum over the spin density: 18 s on 8 vCPUs (Intel Xeon).", "r²SCAN single point with force-theorem magnetic anisotropy, continued from the converged state, 2 runs (14 atoms, 36 k-points, spin-polarised): 29 s and 84 s (288-point k-mesh for the non-self-consistent bands) on 8 vCPUs (Intel Xeon).", "r²SCAN+SOC single point, 2 runs (14 atoms, 288 k-points, non-collinear): 2.0 to 4.8 min each on 8 vCPUs (Intel Xeon).", "Together these used 75 vCPU-minutes."]}}